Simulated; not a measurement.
{"formula": "ZnGeN2", "space_group": "Pna2_1", "property": "Bader charges", "method": {"name": "r²SCAN, with Bader's analysis of the density", "program": "our DFT code", "known_error": "In our tests on over 100 crystals, our DFT code's and VASP's mean charges of an element differed by 0.01 e in the median, and by about 0.3 e at most, in perchlorates, where our DFT code's match a calculation with all the electrons."}, "notes": ["A Bader charge is not an oxidation state: in a salt it's usually smaller, and in an alloy it also counts how the atoms share the space.", "Our own script averages the atoms' charges, and gives any maximum of the density on a bond between two like atoms of a non-metal or metalloid to those atoms.", "The remaining notes are on the crystal's structure and ground state.", "The gap in r²SCAN is typically 20 to 30% too narrow, by our tests."], "structure": {"cell": {"a": 5.447, "b": 6.425, "c": 5.187}, "sites": [["Zn", "4a", 0.0837, 0.1245, 0], ["Ge", "4a", 0.0766, 0.6254, 0.0009], ["N", "4a", 0.0661, 0.61, 0.3596], ["N", "4a", 0.0979, 0.1403, 0.393]], "relaxed_in": "r²SCAN", "starting_structure": "a measured one from the Crystallography Open Database"}, "values": {"mean_charges_e": {"Zn": 1.14, "Ge": 2.09, "N": -1.61}, "mean_basin_volumes_Å3": {"Zn": 10.5, "Ge": 8.6, "N": 13.1}}, "ground_state": {"method": "r²SCAN", "program": "our DFT code", "energy_above_hull_meV_per_atom": 0, "magnetic_order": "none"}, "run_times": {"this_property": ["Our DFT code, r²SCAN single point with Bader charges (16 atoms, 200 k-points): 22 s on 4 vCPUs (AMD EPYC)."]}}